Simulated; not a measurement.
{"formula": "CaIn2I8", "space_group": "C2/m", "property": "electric field gradients and quadrupole couplings", "method": {"name": "r²SCAN+rVV10", "program": "dft", "known_error": "In our tests on 74 crystals, 83 quadrupole couplings of various elements lay typically 10% from the measured ones, and within 25% four times in five, though small ones can be far off."}, "notes": ["The gradients are for atoms at rest. Vzz is the tensor's principal value of largest size. A coupling is the size of eQVzz/h, for the isotope's tabulated quadrupole moment Q (Stone, IAEA, INDC(NDS)-0833, 2021). A site's number counts its element's sites in the structure's order.", "Spin–orbit coupling is left out, which can move the gradients at and beside In and I. In our tests it moved some heavy elements' by next to nothing, and Bi's in Bi₂Se₃ by over half.", "The remaining notes are on the crystal's structure and ground state.", "The gap of a halide in r²SCAN+rVV10 is typically 25 to 35% too narrow, by our tests.", "With spin–orbit coupling a gap in r²SCAN+rVV10 is usually too narrow, so it needn't be nearer the real one than the gap without."], "caution": "The crystal's structure or ground state is in some doubt; see the notes after the results.", "structure": {"cell": {"a": 15.265, "b": 8.698, "c": 7.171, "beta": 92.75}, "sites": [["Ca", "2a", 0, 0, 0], ["In", "4i", 0.1771, 0, 0.6141], ["I", "4i", 0.1811, 0, 0.2316], ["I", "4i", 0.344, 0, 0.7512], ["I", "8j", 0.082, 0.2461, 0.7439]], "relaxed_in": "r²SCAN+rVV10", "starting_structure": "a calculated one from the Open Quantum Materials Database"}, "values": {"sites": {"Ca": {"Vzz_1e21_V_per_m2": 0.51, "asymmetry": 0.37, "isotope": "43Ca", "quadrupole_coupling_size_MHz": 0.5, "highest_NQR_line_MHz": 0.106}, "In": {"Vzz_1e21_V_per_m2": -5.05, "asymmetry": 0.73, "isotope": "115In", "quadrupole_coupling_size_MHz": 94.3, "highest_NQR_line_MHz": 15.0}, "I1": {"Vzz_1e21_V_per_m2": 55.4, "asymmetry": 0.31, "Vzz_axis": "along c (towards a neighbouring In)", "isotope": "127I", "quadrupole_coupling_size_MHz": 922, "highest_NQR_line_MHz": 272}, "I2": {"Vzz_1e21_V_per_m2": 67.8, "asymmetry": 0.0, "Vzz_axis": "towards a neighbouring In", "isotope": "127I", "quadrupole_coupling_size_MHz": 1129, "highest_NQR_line_MHz": 339}, "I3": {"Vzz_1e21_V_per_m2": 50.0, "asymmetry": 0.44, "Vzz_axis": "towards a neighbouring In", "isotope": "127I", "quadrupole_coupling_size_MHz": 832, "highest_NQR_line_MHz": 241}}}, "ground_state": {"method": "r²SCAN+rVV10", "program": "dft", "energy_above_hull_meV_per_atom": 29, "magnetic_order": "none"}, "notes_on_the_results": {"notes": ["By Löwdin's projections, I1's p orbital along the axis of Vzz holds 1.50 electrons, and the two across it 1.88 each on average; I2's p orbital along the axis of Vzz holds 1.46 electrons, and the two across it 1.91 each on average; I3's p orbital along the axis of Vzz holds 1.53 electrons, and the two across it 1.86 each on average. These counts move charge from anions to cations, so they compare only between sites with like neighbours, and to about 0.03 electron. In our tests such counts followed large changes of a gradient, but not always those of about 10%.", "The remaining notes are on the crystal's structure and ground state.", "The crystal's relaxation moved far from the starting structure."]}, "run_times": {"this_property": ["r²SCAN+rVV10 single point with electric field gradients (11 atoms, 90 k-points): 14 s on 16 vCPUs (Intel Xeon).", "r²SCAN+rVV10 single point (11 atoms, 90 k-points): 21 s on 16 vCPUs (Intel Xeon).", "Together these used 9.3 vCPU-minutes."]}}